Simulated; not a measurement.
{"formula": "RbCoSbF6", "space_group": "P3", "property": "magnetic ground state among collinear orders", "method": {"name": "r²SCAN+U (U = 2.3 eV on Co)", "program": "dft", "known_error": "On oxides and halides with a U in our tests, it told rightly whether a magnet has a net moment or is an antiferromagnet in 158 of 184, missed measured ordered moments by 0.3 μB on average, and gave an order to 10 of 11 that really have none. Its competing phases and elements may have used any of our builds. Put on one zero, their energies agreed within 0.13 meV per atom in nine of ten, but about one magnetic run in fifty ended in another state."}, "notes": ["The moments are spins alone, and a site's is that within a sphere whose radius is about 0.4 of its atom's shortest bond.", "A label such as F1 counts that element's sites, in the structure's order.", "The values with spin–orbit coupling rest on a further run, with no atom moved and the spins started along c. All the others leave it out.", "In our tests on five chlorides and bromides, the gap in r²SCAN with a U was up to 1.5 eV too narrow. We have tested no fluoride, whose gap may be several eV too narrow."], "caution": "Some of these results are doubtful; see the notes after them.", "values": {"magnetic_order": "ferromagnetic", "kind_of_order_is_decided_in_this_method": false, "net_moment_μB_per_formula_unit": 3.0, "magnetisation_T": 0.23, "site_moments_μB": {"Co": 2.61, "F1": 0.04}, "with_spin_orbit": {"sizes_of_spin_moments_μB": {"Co": 2.61}, "net_spin_moment_μB_per_formula_unit": 3.0}, "without_it_on_the_same_k_points": {"sizes_of_spin_moments_μB": {"Co": 2.61}, "net_spin_moment_μB_per_formula_unit": 3.0}, "list_of_orders": [{"order": "spins opposed in none of the Co–Co pairs at 5.35 Å and 2/3 at 5.77 Å", "energy_meV_per_magnetic_atom": -0.1}, {"order": "spins opposed in all of the Co–Co pairs at 5.35 Å and 2/3 at 5.77 Å", "energy_meV_per_magnetic_atom": -0.1}, {"order": "parallel spins", "energy_meV_per_magnetic_atom": 0}, {"order": "spins opposed in all of the Co–Co pairs at 5.35 Å and none at 5.77 Å", "energy_meV_per_magnetic_atom": 0.0}]}, "structure": {"cell": {"a": 5.767, "c": 5.347}, "sites": [["Rb", "1a", 0, 0, 0], ["Co", "1b", "1/3", "2/3", 0.4304], ["Sb", "1c", "2/3", "1/3", 0.499], ["F", "3d", 0.0619, 0.3383, 0.6051], ["F", "3d", 0.443, 0.4072, 0.2432]], "relaxed_in": "r²SCAN+U (U = 2.3 eV on Co)", "starting_structure": "a calculated one from the Alexandria database"}, "ground_state": {"method": "r²SCAN+U", "program": "dft", "energy_above_hull_meV_per_atom": 87}, "notes_on_the_results": {"notes": ["By their coarse meshes of k-points, the list's energies can be several meV off.", "The lowest orders that were compared lie within 1 meV per magnetic atom of each other, so in this method the crystal would order only below about 10 K, if at all, unless other pairs of spins couple more strongly.", "The magnetic order is undecided, since the lowest states are too close to rank with confidence. One of them has opposed spins and no net moment, and the values are for another.", "No state is clearly lower than this one, of those found from five collinear starts. The list's distances and energies, per Co, are from rougher runs with fewer k-points, on the structure relaxed from parallel spins. With the full k-points, and relaxed only where that promised a gain, the best other state lies 0.1 meV per Co lower. That is so slight that parallel spins are shown by convention. The gap depends on the order: in r²SCAN+U and on the same k-points, another state, with opposed spins and no net moment, has a gap that is 0.13 eV wider. The list leaves out the state without moments, which lies at +2962.", "The electrons with a U may settle in several states, and this is the lowest that a search found in this cell. A run that starts from free atoms' orbitals, with high parallel spins, ends instead in a metal. That lies 112 meV per atom above the lowest state that a search of the orbitals finds, with both on a starting guess that a learned potential had relaxed and DFT hadn't."]}}